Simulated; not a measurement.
{"material": "amorphous Ge₀.₇Hf₀.₃O₂ on monolayer MoTe₂", "family": "amorphous insulators on monolayer channels", "design": {"channel": "MoTe2", "host": "Ge", "guest": "Hf", "share": 0.3, "nitrogen": 0}, "what": "one cell of amorphous Ge₀.₇Hf₀.₃O₂", "formula": "Hf11Ge26O74", "method": "Quenched from the melt with the learned potential PET-MAD, which also gave the vibrations, and relaxed with its cell in r²SCAN (our DFT code). The gap with vibrations is from one snapshot, so its difference from the gap at rest is noisy. A gap is at Γ. It passes over one filled level for every 20 anions, and up to as many empty ones that are spread over fewer than ten atoms. The optical permittivity is from r²SCAN in VASP.", "check_against_measurements": {"summary": "This method failed its check, against 20 barriers for holes by photoemission on MoS₂ and WS₂ of one or more layers. A change of insulator was 1.31 eV off (root mean square), where 0.5 was allowed and predicting no change gives 1.28. The values were 1.0 eV off, and the worst, one each of TiO₂ and ZnO, 2.5 eV. Three changes of channel on silica were 0.95 eV off, against 0.57. Six conduction edges by internal photoemission were from 0.4 eV too low to 1.4 eV too high. These figures are from before hydrogen was tethered to the anions in the melt. The channel's gap, which the barrier for electrons subtracts, is unchecked, as are the density, the permittivity and the bonds.", "properties": {}}, "caveats": ["By our own rule, a cell is partly crystallised if its cations' strongest Bragg peak is over half a perfect crystal's. Glassy ones have 0.15 to 0.4 of it, and some lie between.", "The hybrid's gaps of these glasses can miss those of real films by about 2 eV either way. Silica's is 9.9 eV against a measured 8.9 (Afanas'ev and Stesmans, 2000)."], "quench_ps": 14.7, "partly_crystallised": false, "density_g_cm3": 4.734, "optical_permittivity_zz": 2.834, "gap_ev": {"r2scan": 3.887, "hse06": 5.053, "dielectric_dependent_pbe0": 6.866, "dielectric_dependent_pbe0_with_vibrations": 6.483}, "cations": {"Ge": {"anions_around": 4.0, "median_bond_angstrom": 1.748}, "Hf": {"anions_around": 5.545, "median_bond_angstrom": 2.039}}, "largest_force_left_ev_angstrom": 0.047, "structure_from_learned_potential": {"lattice_angstrom": [[12.104, 0.0, 0.0], [0.0, 12.104, 0.0], [0.0, 0.0, 12.104]], "sites_fractional": [["O", 0.328, 0.004, 0.2982], ["O", 0.9103, 0.8205, 0.3778], ["O", 0.2478, 0.8537, 0.1138], ["Ge", 0.5983, 0.8558, 0.812], ["O", 0.1043, 0.4569, 0.8617], ["Hf", 0.3866, 0.0642, 0.4377], ["Ge", 0.2345, 0.5431, 0.3731], ["O", 0.9101, 0.2845, 0.8386], ["O", 0.4485, 0.836, 0.2038], ["O", 0.5323, 0.0548, 0.9045], ["O", 0.0381, 0.9713, 0.4917], ["O", 0.9144, 0.0386, 0.2955], ["O", 0.4115, 0.6392, 0.0714], ["O", 0.6188, 0.709, 0.1518], ["O", 0.4566, 0.2254, 0.3578], ["Hf", 0.0547, 0.5755, 0.1806], ["Ge", 0.1303, 0.7775, 0.8347], ["Hf", 0.1493, 0.9796, 0.608], ["O", 0.6713, 0.86, 0.3267], ["Hf", 0.404, 0.6792, 0.9157], ["O", 0.3672, 0.2266, 0.95], ["Ge", 0.1087, 0.8735, 0.0845], ["Ge", 0.4783, 0.6954, 0.185], ["Ge", 0.8671, 0.1466, 0.8205], ["O", 0.6265, 0.7274, 0.7514], ["O", 0.4387, 0.5519, 0.8046], ["O", 0.0493, 0.2329, 0.0554], ["O", 0.8132, 0.8307, 0.1543], ["Ge", 0.4028, 0.5495, 0.6582], ["O", 0.2595, 0.5635, 0.6715], ["O", 0.4574, 0.8222, 0.4398], ["O", 0.8765, 0.508, 0.8408], ["Ge", 0.4572, 0.1246, 0.0041], ["O", 0.807, 0.0947, 0.09], ["O", 0.1571, 0.1145, 0.8931], ["O", 0.0979, 0.5162, 0.4177], ["Hf", 0.8348, 0.5191, 0.642], ["O", 0.6849, 0.5688, 0.5893], ["Ge", 0.0091, 0.4273, 0.488], ["O", 0.5453, 0.0153, 0.458], ["O", 0.8821, 0.261, 0.2321], ["Ge", 0.8369, 0.3834, 0.914], ["O", 0.1408, 0.8692, 0.7266], ["O", 0.6984, 0.1482, 0.2986], ["O", 0.8958, 0.4068, 0.0427], ["Hf", 0.5064, 0.106, 0.7176], ["Ge", 0.7022, 0.7068, 0.629], ["Ge", 0.5988, 0.3428, 0.05], ["Ge", 0.5915, 0.8811, 0.4444], ["O", 0.0301, 0.6045, 0.0232], ["O", 0.4636, 0.6252, 0.3118], ["O", 0.1305, 0.141, 0.6343], ["Hf", 0.4364, 0.3698, 0.8349], ["O", 0.6197, 0.9533, 0.1122], ["Ge", 0.4163, 0.6867, 0.4365], ["Ge", 0.7942, 0.1125, 0.5783], ["O", 0.3336, 0.4443, 0.4091], ["O", 0.5711, 0.1955, 0.0657], ["O", 0.9174, 0.6284, 0.2518], ["O", 0.0498, 0.4155, 0.2015], ["O", 0.708, 0.9011, 0.8936], ["O", 0.2894, 0.9778, 0.5358], ["O", 0.2561, 0.7188, 0.8754], ["O", 0.2082, 0.5841, 0.238], ["Ge", 0.918, 0.9586, 0.4156], ["Ge", 0.9682, 0.3209, 0.1348], ["O", 0.3445, 0.0894, 0.7649], ["O", 0.0227, 0.4514, 0.6359], ["O", 0.5588, 0.9513, 0.7116], ["O", 0.9456, 0.0606, 0.9063], ["O", 0.3715, 0.0414, 0.0794], ["Hf", 0.6044, 0.2744, 0.3221], ["O", 0.6976, 0.3701, 0.946], ["Ge", 0.6699, 0.8419, 0.1838], ["Hf", 0.6899, 0.0346, 0.9846], ["O", 0.5926, 0.3401, 0.4805], ["O", 0.0404, 0.6695, 0.7979], ["O", 0.7415, 0.3823, 0.6861], ["O", 0.0431, 0.785, 0.1792], ["O", 0.4365, 0.1732, 0.5779], ["O", 0.4671, 0.635, 0.5645], ["O", 0.8895, 0.0981, 0.6856], ["Hf", 0.1685, 0.4375, 0.7131], ["O", 0.272, 0.3221, 0.7995], ["O", 0.4868, 0.8113, 0.8961], ["Ge", 0.823, 0.1277, 0.2274], ["O", 0.6172, 0.3715, 0.1896], ["Ge", 0.6896, 0.3015, 0.5826], ["O", 0.8027, 0.2402, 0.5073], ["O", 0.0397, 0.287, 0.4621], ["O", 0.2744, 0.6666, 0.441], ["O", 0.2674, 0.1984, 0.4394], ["O", 0.6729, 0.8176, 0.5435], ["Ge", 0.0516, 0.105, 0.9923], ["Ge", 0.3492, 0.9361, 0.1765], ["Hf", 0.3926, 0.3163, 0.4988], ["Ge", 0.2716, 0.1801, 0.8447], ["O", 0.8027, 0.9966, 0.4968], ["Ge", 0.157, 0.2314, 0.5262], ["O", 0.0756, 0.0132, 0.1004], ["O", 0.5294, 0.2559, 0.7874], ["O", 0.489, 0.4084, 0.9853], ["O", 0.0739, 0.8463, 0.9483], ["O", 0.2304, 0.3433, 0.5844], ["O", 0.4348, 0.4085, 0.647], ["Ge", 0.9086, 0.7707, 0.243], ["O", 0.6613, 0.1589, 0.6318], ["O", 0.7327, 0.1391, 0.8606], ["Ge", 0.0105, 0.5615, 0.8894], ["O", 0.8429, 0.6835, 0.6607], ["O", 0.8742, 0.4721, 0.4869]]}, "structure_after_r2scan": {"lattice_angstrom": [[12.205, 0.159, -0.031], [0.159, 12.255, 0.333], [-0.031, 0.333, 11.821]], "sites_fractional": [["O", 0.3388, 0.0117, 0.2937], ["O", 0.9054, 0.8167, 0.3901], ["O", 0.2428, 0.8596, 0.1292], ["Ge", 0.6017, 0.8471, 0.8144], ["O", 0.0966, 0.4617, 0.8605], ["Hf", 0.389, 0.0743, 0.4342], ["Ge", 0.2359, 0.5517, 0.3626], ["O", 0.9115, 0.2926, 0.8373], ["O", 0.45, 0.8337, 0.2022], ["O", 0.5444, 0.0582, 0.904], ["O", 0.0366, 0.9633, 0.4984], ["O", 0.9177, 0.0321, 0.2964], ["O", 0.4246, 0.6323, 0.0794], ["O", 0.6261, 0.7163, 0.1515], ["O", 0.4679, 0.2256, 0.3603], ["Hf", 0.0457, 0.5685, 0.1887], ["Ge", 0.1316, 0.7767, 0.8444], ["Hf", 0.1535, 0.9811, 0.6082], ["O", 0.6664, 0.8586, 0.3307], ["Hf", 0.4054, 0.6704, 0.919], ["O", 0.3796, 0.2242, 0.954], ["Ge", 0.1048, 0.8751, 0.0941], ["Ge", 0.4888, 0.6968, 0.1866], ["Ge", 0.8699, 0.1622, 0.8041], ["O", 0.6418, 0.7213, 0.7623], ["O", 0.4311, 0.5467, 0.8083], ["O", 0.0442, 0.2328, 0.0567], ["O", 0.8138, 0.8379, 0.1601], ["Ge", 0.3915, 0.5486, 0.6608], ["O", 0.2493, 0.5626, 0.6696], ["O", 0.4541, 0.8249, 0.4424], ["O", 0.8734, 0.5118, 0.8347], ["Ge", 0.4717, 0.1194, 0.0104], ["O", 0.819, 0.0875, 0.0793], ["O", 0.1687, 0.1121, 0.9146], ["O", 0.0959, 0.5264, 0.4026], ["Hf", 0.8362, 0.5125, 0.6348], ["O", 0.6815, 0.5667, 0.5972], ["Ge", 0.0106, 0.4351, 0.4781], ["O", 0.5443, 0.0157, 0.4609], ["O", 0.8743, 0.2502, 0.2296], ["Ge", 0.8374, 0.387, 0.914], ["O", 0.1519, 0.8708, 0.7338], ["O", 0.6968, 0.1304, 0.2877], ["O", 0.894, 0.409, 0.0445], ["Hf", 0.506, 0.1031, 0.7216], ["Ge", 0.7057, 0.7012, 0.6324], ["Ge", 0.605, 0.3353, 0.054], ["Ge", 0.5859, 0.8815, 0.4479], ["O", 0.0168, 0.5994, 0.0271], ["O", 0.4766, 0.6283, 0.3203], ["O", 0.1303, 0.1398, 0.6274], ["Hf", 0.4366, 0.363, 0.837], ["O", 0.6214, 0.9612, 0.1096], ["Ge", 0.4158, 0.6914, 0.4358], ["Ge", 0.7834, 0.1228, 0.5612], ["O", 0.332, 0.4513, 0.4052], ["O", 0.5814, 0.19, 0.0679], ["O", 0.9123, 0.6295, 0.2605], ["O", 0.0393, 0.4086, 0.2121], ["O", 0.7102, 0.8924, 0.8952], ["O", 0.2907, 0.9856, 0.5329], ["O", 0.2548, 0.7108, 0.8883], ["O", 0.205, 0.5838, 0.2215], ["Ge", 0.9171, 0.9524, 0.4226], ["Ge", 0.9651, 0.3174, 0.1398], ["O", 0.348, 0.0918, 0.7758], ["O", 0.0226, 0.4533, 0.6291], ["O", 0.5565, 0.9483, 0.7146], ["O", 0.9587, 0.0728, 0.8844], ["O", 0.3775, 0.0311, 0.0665], ["Hf", 0.6213, 0.2617, 0.3358], ["O", 0.7017, 0.3608, 0.9449], ["Ge", 0.6707, 0.8465, 0.1855], ["Hf", 0.7027, 0.0281, 0.9751], ["O", 0.5701, 0.3507, 0.4881], ["O", 0.0368, 0.681, 0.8022], ["O", 0.7491, 0.3708, 0.6785], ["O", 0.0409, 0.7837, 0.1904], ["O", 0.4315, 0.1731, 0.5799], ["O", 0.4591, 0.6376, 0.571], ["O", 0.8883, 0.1407, 0.659], ["Hf", 0.1655, 0.4345, 0.714], ["O", 0.2688, 0.3205, 0.8078], ["O", 0.4884, 0.7991, 0.8942], ["Ge", 0.823, 0.1174, 0.2201], ["O", 0.6289, 0.3584, 0.1957], ["Ge", 0.6681, 0.3052, 0.5888], ["O", 0.7553, 0.2465, 0.4734], ["O", 0.0414, 0.297, 0.4554], ["O", 0.2748, 0.6729, 0.4255], ["O", 0.2697, 0.2091, 0.431], ["O", 0.6704, 0.8187, 0.5513], ["Ge", 0.0467, 0.109, 0.9924], ["Ge", 0.3503, 0.9357, 0.1776], ["Hf", 0.3934, 0.3203, 0.4966], ["Ge", 0.2763, 0.179, 0.8573], ["O", 0.8023, 0.0002, 0.5004], ["Ge", 0.1596, 0.237, 0.5205], ["O", 0.0608, 0.0106, 0.1036], ["O", 0.5311, 0.2566, 0.7791], ["O", 0.4956, 0.4039, 0.986], ["O", 0.0749, 0.845, 0.9563], ["O", 0.2271, 0.3433, 0.5843], ["O", 0.4237, 0.4095, 0.6501], ["Ge", 0.9076, 0.7704, 0.2527], ["O", 0.6567, 0.1585, 0.6309], ["O", 0.7401, 0.1353, 0.8466], ["Ge", 0.0039, 0.566, 0.8883], ["O", 0.8479, 0.6734, 0.6459], ["O", 0.874, 0.474, 0.4759]]}, "run_times": ["r²SCAN and HSE06 on the channel in our DFT code, 2 runs (3 to 12 atoms): 17 to 235 s each on 16 vCPUs (AMD EPYC, Intel Xeon).", "melt, quench and vibrations of the glass with PET-MAD, 6 runs (111 atoms): 2,242 to 2,909 s each on 4 vCPUs (AMD EPYC).", "r²SCAN relaxation of the glass in our DFT code, 6 runs (111 atoms): 162 to 898 s each on 16 vCPUs (AMD EPYC).", "levels of the glass in our DFT code, once with HSE06 and twice with dielectric-dependent PBE0, 6 runs (111 atoms): 508 to 974 s each on 16 vCPUs (AMD EPYC).", "melt and quench of the film with PET-MAD, 16 runs (162 atoms): 1,627 to 1,963 s each on 4 vCPUs (AMD EPYC, Intel Xeon).", "relaxation of the sheet on the film with PET-MAD and D3, 16 runs (198 atoms): 439 to 811 s each on 4 vCPUs (AMD EPYC, Intel Xeon).", "r²SCAN+rVV10 relaxation of the stack in our DFT code, 16 runs (198 atoms): 137 to 409 s each on 16 vCPUs (AMD EPYC)."]}